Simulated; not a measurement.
{"material": "amorphous SiO₂/largely crystalline HfO₂ with an oxide layer of 50% Po and 50% Zr", "family": "dipole layers between amorphous silica and largely crystalline hafnia", "design": {"dopant": "Zr", "codopant": "Po", "share": 50}, "added_cations_1e14_per_cm2": {"Po": 3.63, "Zr": 3.63}, "method": "Learned potentials made this structure. NEP89 quenched the two films, and PET-MAD relaxed them, and then, with every mass set to 25 u, melted the middle of the stack at 5000 K, held it at 3200 K for 4.5 ps, cooled it to 1400 K in 9 ps and then to 100 K, and relaxed it. r²SCAN at 500 eV (PAW, Γ point, dipole correction) then relaxed it for up to 12 steps, towards 0.12 eV/Å. Atoms tagged 0 stayed where the potentials put them, and those tagged 2 moved as one body. The undoped stacks' and crystalline oxides' values were calculated beforehand in the DFT code, with the same PAW files. A threshold shift is the vacuum step of a blank, which is the same stack with a layer of HfO₂, less this stack's.", "check_against_measurements": "This method missed its check: for six elements, differences between mean shifts were 0.32 V off, where 0.25 was allowed and predicting no change gives 0.44. That supports a large change's direction, and not its size. The other quantities are unchecked. No measured shift was compared for Po. No measured shift was compared for Zr.", "limits": "There is no silicon channel, gate metal or fixed charge, and the layer was put at the interface by hand. The potentials have no explicit long-range electrostatics. PET-MAD's energies favour large dipoles more than r²SCAN's do, so it probably exaggerates differences between layers. The slab's free faces can set its gap. The melt's height is fixed by an assumed volume for each oxide, which the added thickness mostly repeats.", "note": "This is one small glass. Its step scatters from glass to glass by 0.6 to 1.2 V, depending on the layer, so only the mean of many is a prediction. A state's shares are as the DFT code divides it among the atoms, and another division would give other shares.", "zero_of_the_shifts": "The blank only adds HfO₂ to HfO₂, which should shift nothing, yet its vacuum step lies 0.26 ± 0.05 V from that of the stack with no layer, for an unknown cause. So the zero of these shifts is unsure by about that much, and those from the blank were mostly more negative than the measured ones.", "threshold_shift_of_all_cells_V": {"mean": -0.656, "standard_error": 0.065, "cells": 125, "mean_from_the_stack_with_no_layer": -0.385}, "r2SCAN": {"vacuum_step_hafnia_less_silica_eV": -1.281, "slab_gap_eV": 3.595, "highest_filled_state_shares": {"O": 0.95, "Si": 0.0, "Hf": 0.04, "Zr": 0.0, "Po": 0.0}, "lowest_empty_state_shares": {"O": 0.47, "Si": 0.01, "Hf": 0.03, "Zr": 0.01, "Po": 0.47}, "threshold_shift_V": -0.544, "largest_force_left_eV_per_angstrom": 0.073, "dopants": {"Po": {"effective_coordination_number": 3.38, "oxygen_bond_angstrom": 2.054, "share_of_its_oxygens_on_Si": 0.46, "share_of_its_oxygens_on_Hf": 0.23}, "Zr": {"effective_coordination_number": 4.97, "oxygen_bond_angstrom": 2.058, "share_of_its_oxygens_on_Si": 0.21, "share_of_its_oxygens_on_Hf": 0.74}}, "Si_O_Si_bridges": 41, "oxygens_on_one_Si": 14, "O_O_bonds": 0}, "structure_from_the_learned_potentials": {"cell_angstrom": [10.5, 10.5, 29.0], "elements": "O Si O O O O O O Si Si O O O Si O O O Si O O Si O O O Si Si O Si Si Si Si O O O O O O Si Si O Si O Si O O O O O Si Si O O O Si O O O Si O O Si O Si O O Si Si O O O O O Hf O O O Hf O O O O O O O O O Hf O Hf O O O O O O O Hf O O O O O Hf O Hf O O O Hf O Hf Hf Hf O O O Hf O Hf Hf O O O Hf Hf O Hf O Hf O O Hf O O O Hf O Hf Hf Hf O Hf O O O Zr Po Zr O Po O O O O O O O O Po O Po Zr O O Zr O O O", "tags": "110000110001111101010001101100011000100010010101110001001001010101101000212111222211222212122122111221111212222212121111211221222122111112122111111111111111111111111111", "positions_angstrom": [[1.548, 4.27, 17.921], [2.653, 1.193, 9.352], [7.84, 9.416, 5.678], [8.157, 5.403, 7.467], [1.144, 0.239, 5.924], [3.814, 4.537, 5.665], [5.858, 9.082, 10.467], [6.575, 0.945, 9.732], [5.002, 1.686, 6.2], [2.759, 5.348, 6.627], [5.724, 2.92, 5.454], [6.668, 2.36, 19.849], [4.038, 0.274, 9.216], [1.563, 0.687, 12.022], [3.792, 4.255, 11.927], [6.705, 0.456, 14.922], [7.448, 3.324, 8.975], [0.855, 5.49, 12.522], [1.737, 1.59, 8.046], [3.434, 0.273, 15.271], [8.158, 5.497, 5.839], [0.932, 2.723, 5.726], [3.029, 6.828, 6.046], [9.151, 5.264, 9.751], [9.278, 6.709, 10.58], [9.995, 9.21, 8.73], [10.026, 7.992, 9.903], [5.086, 3.777, 16.771], [6.322, 9.556, 6.244], [4.019, 7.942, 6.662], [8.679, 4.283, 8.517], [5.202, 5.646, 10.056], [10.067, 6.284, 11.95], [1.177, 5.092, 6.526], [6.14, 9.698, 7.861], [0.122, 8.522, 5.681], [8.317, 2.503, 16.028], [4.744, 5.787, 8.524], [5.435, 4.437, 5.908], [9.903, 0.354, 8.779], [5.255, 4.476, 11.223], [5.652, 0.36, 5.583], [0.051, 3.935, 6.304], [1.324, 5.954, 19.76], [9.838, 3.474, 7.699], [5.405, 3.115, 10.337], [8.956, 8.503, 7.717], [1.815, 0.356, 10.456], [2.614, 9.645, 14.47], [6.15, 2.398, 9.119], [4.578, 7.365, 8.098], [5.369, 8.294, 5.83], [9.338, 4.465, 5.35], [7.196, 8.736, 11.373], [8.583, 6.984, 5.439], [2.973, 9.179, 6.571], [2.871, 2.683, 9.975], [1.333, 9.26, 6.528], [5.412, 1.902, 7.745], [5.363, 4.286, 15.292], [9.041, 8.372, 6.095], [6.145, 6.875, 14.46], [1.845, 1.586, 6.427], [7.784, 7.259, 11.005], [5.596, 4.886, 7.471], [2.518, 3.393, 11.389], [5.577, 10.177, 9.303], [3.397, 1.702, 6.017], [1.248, 9.273, 15.243], [3.217, 5.222, 8.21], [0.969, 8.95, 8.085], [6.674, 5.241, 5.21], [6.468, 7.627, 23.364], [3.64, 8.377, 14.302], [10.424, 5.889, 23.737], [1.434, 0.315, 17.942], [7.938, 9.394, 18.38], [2.674, 6.185, 16.057], [2.366, 9.385, 23.784], [5.17, 9.376, 23.734], [2.684, 4.129, 21.96], [10.465, 4.14, 21.774], [6.521, 9.434, 19.825], [8.563, 9.091, 16.059], [2.366, 5.879, 23.778], [7.94, 0.63, 21.973], [6.466, 0.628, 23.36], [7.612, 9.381, 23.79], [0.159, 0.622, 19.622], [10.471, 0.632, 21.777], [6.574, 5.691, 19.612], [10.416, 2.392, 23.728], [2.69, 0.63, 21.969], [9.162, 4.113, 18.238], [5.221, 7.622, 21.776], [7.943, 7.634, 21.98], [6.922, 5.084, 14.347], [4.301, 4.702, 17.863], [1.304, 9.355, 20.032], [5.214, 4.126, 21.768], [2.36, 2.384, 23.779], [4.159, 2.455, 16.655], [5.386, 0.697, 19.673], [9.229, 9.323, 20.054], [5.13, 0.509, 16.3], [10.473, 7.646, 21.784], [9.355, 7.629, 18.072], [7.937, 4.136, 21.967], [3.804, 5.879, 22.251], [7.607, 2.381, 23.779], [9.055, 5.884, 22.264], [1.216, 4.133, 23.357], [8.04, 5.952, 18.212], [5.219, 0.623, 21.773], [5.484, 9.099, 16.234], [5.169, 5.872, 23.729], [5.434, 7.565, 19.627], [4.122, 2.393, 20.088], [0.137, 7.621, 19.708], [5.328, 4.05, 19.676], [5.165, 2.38, 23.726], [1.383, 7.83, 17.906], [3.956, 7.698, 18.268], [1.222, 7.634, 23.367], [1.217, 0.633, 23.362], [7.884, 5.55, 16.248], [3.806, 9.38, 22.256], [7.612, 5.878, 23.788], [9.05, 2.385, 22.254], [6.4, 3.571, 17.72], [10.422, 9.392, 23.748], [3.801, 2.38, 22.25], [9.211, 0.598, 18.179], [9.299, 5.956, 20.078], [4.041, 9.398, 20.192], [2.743, 9.361, 18.609], [9.322, 2.351, 20.095], [6.462, 4.129, 23.356], [0.204, 4.129, 19.59], [9.059, 9.385, 22.268], [2.691, 7.632, 21.972], [8.058, 2.317, 18.319], [1.238, 2.345, 19.425], [1.976, 6.62, 12.924], [8.047, 1.757, 12.724], [6.847, 8.673, 14.936], [10.046, 4.472, 15.463], [2.062, 2.245, 17.389], [2.246, 10.114, 12.97], [8.626, 1.109, 14.575], [1.321, 4.478, 11.314], [4.053, 5.828, 20.102], [8.376, 9.764, 10.871], [10.279, 6.604, 15.315], [4.097, 0.326, 18.1], [7.005, 8.974, 12.942], [0.849, 2.437, 15.989], [8.722, 4.343, 13.952], [3.537, 6.368, 14.27], [6.847, 7.65, 18.11], [8.991, 1.142, 10.802], [10.474, 8.192, 16.279], [6.681, 0.653, 17.878], [6.262, 4.781, 12.419], [2.696, 6.0, 18.184], [0.823, 4.522, 13.834], [2.127, 2.167, 12.381], [10.44, 0.638, 12.199]]}, "structure_after_r2SCAN": {"cell_angstrom": [10.5, 10.5, 29.0], "elements": "O Si O O O O O O Si Si O O O Si O O O Si O O Si O O O Si Si O Si Si Si Si O O O O O O Si Si O Si O Si O O O O O Si Si O O O Si O O O Si O O Si O Si O O Si Si O O O O O Hf O O O Hf O O O O O O O O O Hf O Hf O O O O O O O Hf O O O O O Hf O Hf O O O Hf O Hf Hf Hf O O O Hf O Hf Hf O O O Hf Hf O Hf O Hf O O Hf O O O Hf O Hf Hf Hf O Hf O O O Zr Po Zr O Po O O O O O O O O Po O Po Zr O O Zr O O O", "tags": "110000110001111101010001101100011000100010010101110001001001010101101000212111222211222212122122111221111212222212121111211221222122111112122111111111111111111111111111", "positions_angstrom": [[1.192, 3.897, 17.531], [2.63, 1.168, 9.334], [7.84, 9.416, 5.678], [8.157, 5.403, 7.467], [1.144, 0.239, 5.924], [3.814, 4.537, 5.665], [5.794, 9.072, 10.421], [6.546, 0.95, 9.716], [5.002, 1.686, 6.2], [2.759, 5.348, 6.627], [5.724, 2.92, 5.454], [6.239, 2.076, 19.534], [4.008, 0.259, 9.195], [1.438, 0.678, 11.941], [3.7, 4.249, 11.86], [6.232, 0.252, 14.618], [7.448, 3.324, 8.975], [0.707, 5.37, 12.394], [1.737, 1.59, 8.046], [2.876, 0.012, 15.238], [8.158, 5.497, 5.839], [0.932, 2.723, 5.726], [3.029, 6.828, 6.046], [9.176, 5.24, 9.723], [9.243, 6.695, 10.513], [9.995, 9.21, 8.73], [10.046, 7.969, 9.891], [4.688, 3.53, 16.419], [6.322, 9.556, 6.244], [4.019, 7.942, 6.662], [8.679, 4.283, 8.517], [5.162, 5.656, 10.059], [9.92, 6.217, 11.917], [1.177, 5.092, 6.526], [6.14, 9.698, 7.861], [0.122, 8.522, 5.681], [7.825, 2.224, 15.771], [4.744, 5.787, 8.524], [5.435, 4.437, 5.908], [9.903, 0.354, 8.779], [5.173, 4.43, 11.149], [5.652, 0.36, 5.583], [0.051, 3.935, 6.304], [0.873, 5.613, 19.371], [9.838, 3.474, 7.699], [5.301, 3.106, 10.23], [8.956, 8.503, 7.717], [1.73, 0.35, 10.386], [2.258, 9.382, 14.265], [6.14, 2.403, 9.092], [4.578, 7.365, 8.098], [5.369, 8.294, 5.83], [9.338, 4.465, 5.35], [7.168, 8.693, 11.237], [8.583, 6.984, 5.439], [2.973, 9.179, 6.571], [2.853, 2.65, 9.95], [1.333, 9.26, 6.528], [5.412, 1.902, 7.745], [5.058, 4.065, 14.965], [9.041, 8.372, 6.095], [5.921, 6.628, 14.186], [1.845, 1.586, 6.427], [7.723, 7.226, 10.812], [5.596, 4.886, 7.471], [2.443, 3.346, 11.339], [5.542, 10.184, 9.279], [3.397, 1.702, 6.017], [0.844, 8.888, 14.843], [3.217, 5.222, 8.21], [0.969, 8.95, 8.085], [6.674, 5.241, 5.21], [6.02, 7.316, 23.003], [3.394, 8.209, 14.109], [9.977, 5.578, 23.376], [0.923, -0.061, 17.528], [7.49, 9.093, 18.063], [2.294, 5.92, 15.74], [1.918, 9.074, 23.423], [4.723, 9.065, 23.372], [2.237, 3.818, 21.599], [10.018, 3.83, 21.413], [6.068, 9.142, 19.481], [8.125, 8.83, 15.804], [1.919, 5.568, 23.417], [7.493, 0.32, 21.612], [6.019, 0.317, 22.999], [7.165, 9.07, 23.429], [-0.296, 0.29, 19.258], [10.024, 0.321, 21.416], [6.132, 5.389, 19.315], [9.969, 2.081, 23.367], [2.243, 0.319, 21.608], [8.782, 3.808, 17.912], [4.774, 7.311, 21.414], [7.496, 7.324, 21.618], [6.769, 4.818, 14.238], [3.937, 4.484, 17.494], [0.885, 9.05, 19.674], [4.766, 3.816, 21.407], [1.913, 2.073, 23.418], [3.729, 2.239, 16.263], [4.942, 0.426, 19.348], [8.798, 9.023, 19.705], [4.716, 0.279, 16.039], [10.026, 7.335, 21.423], [8.932, 7.351, 17.762], [7.49, 3.825, 21.606], [3.357, 5.568, 21.89], [7.16, 2.07, 23.418], [8.608, 5.574, 21.902], [0.769, 3.822, 22.996], [7.644, 5.672, 17.986], [4.772, 0.312, 21.412], [5.082, 8.882, 16.034], [4.722, 5.561, 23.368], [4.981, 7.268, 19.279], [3.678, 2.116, 19.73], [-0.271, 7.312, 19.368], [4.889, 3.754, 19.329], [4.718, 2.069, 23.365], [0.961, 7.514, 17.562], [3.523, 7.409, 17.906], [0.775, 7.324, 23.006], [0.77, 0.322, 23.001], [7.562, 5.286, 16.037], [3.359, 9.069, 21.895], [7.165, 5.567, 23.427], [8.603, 2.074, 21.893], [5.961, 3.254, 17.399], [9.975, 9.082, 23.387], [3.354, 2.07, 21.888], [8.742, 0.297, 17.83], [8.87, 5.662, 19.741], [3.599, 9.089, 19.822], [2.313, 9.065, 18.244], [8.922, 2.037, 19.739], [6.015, 3.818, 22.995], [-0.178, 3.768, 19.232], [8.612, 9.074, 21.907], [2.244, 7.321, 21.611], [7.627, 2.032, 17.984], [0.828, 1.976, 19.002], [1.851, 6.48, 12.718], [7.718, 1.531, 12.491], [6.446, 8.444, 14.707], [9.903, 4.175, 15.241], [1.657, 1.826, 16.978], [2.054, 9.993, 12.792], [8.173, 0.871, 14.343], [1.188, 4.356, 11.188], [3.59, 5.529, 19.734], [8.345, 9.717, 10.732], [9.879, 6.334, 15.034], [3.587, 0.145, 17.808], [6.999, 8.873, 12.811], [0.397, 2.117, 15.584], [8.555, 3.952, 13.789], [3.329, 6.194, 14.078], [6.422, 7.333, 17.803], [8.882, 1.118, 10.691], [10.056, 7.92, 15.976], [6.215, 0.387, 17.573], [6.253, 4.609, 12.275], [2.282, 5.686, 17.836], [0.704, 4.374, 13.682], [2.107, 2.107, 12.341], [10.321, 0.746, 12.103]]}, "run_times": ["melt and quench of 2 cells with the learned potential PET-MAD, 64 runs (168 atoms): 2,238 to 5,325 s each on 4 vCPUs (AMD EPYC, Intel Xeon).", "r²SCAN relaxation, 127 runs (168 atoms): 553 to 5,381 s each on 16 vCPUs (AMD EPYC, Intel Xeon).", "HSE06 single point, 4 runs (168 atoms): 785 to 1,457 s each on 16 vCPUs (AMD EPYC, Intel Xeon)."]}